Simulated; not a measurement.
{"series": "Ions by the loss of O from SiOClₙ, in the gas", "what_changes": "the number of Cl ligands, n", "about": "These values are gathered from the members' own records, and the series may have further members that aren't given here. A pair of members is compared in the methods that have both. The methods disagree on it if two put it in opposite orders, each by more than any stated margin, and it's otherwise too close to tell if one is within that margin. Signs are counted likewise. A percentage is null where the mean size is within the margin. Agreement between methods doesn't show that they're right.", "quantities": [{"quantity": "the threshold at 0 K of dissociative attachment, with the electron on what is lost, in eV", "methods_and_checks": ["A threshold is the least energy that an electron has to bring for the parts at rest, with no barrier or resonance calculated, and a negative one means that the step gives out energy. Single points in PySCF, in a triple-zeta basis with diffuse functions (quadruple zeta for CCSD(T)), on ωB97X-D3(BJ) structures, with a shared spin–orbit shift and, unless the value is vertical, zero-point energy. A member may never have been made. Each ion has the lowest form that any start reached. Other isomers weren't searched for, and may lie lower. Thresholds of attachment aren't checked against measurements."], "members": [{"member": "e⁻ + SiO → Si + O⁻", "ωB97M-V": 6.78, "PBE0-D3(BJ)": 6.46, "r²SCAN-D4": 6.55, "B2GP-PLYP-D3(BJ)": 6.73, "CCSD(T)": 6.73}, {"member": "e⁻ + SiOCl → SiCl + O⁻", "ωB97M-V": 4.08, "PBE0-D3(BJ)": 4.12, "r²SCAN-D4": 4.33, "B2GP-PLYP-D3(BJ)": 4.22, "CCSD(T)": 4.17}, {"member": "e⁻ + SiOCl2 → SiCl2 + O⁻", "ωB97M-V": 3.88, "PBE0-D3(BJ)": 3.97, "r²SCAN-D4": 4.14, "B2GP-PLYP-D3(BJ)": 4.09, "CCSD(T)": 4.07}], "agreement": {"margin": 0.05, "all methods": {"on_each_member's_sign": {"agree": 3, "disagree": 0}, "on_each_pair's_order": {"agree": 3, "disagree": 0}}, "PBE0-D3(BJ) against ωB97M-V": {"on_each_member's_sign": {"agree": 3, "disagree": 0}, "on_each_pair's_order": {"agree": 3, "disagree": 0}, "mean_difference": -0.0633, "mean_absolute_difference_as_percent_of_the_mean_size": 3.1, "mean_absolute_difference_in_changes_between_members_as_percent_of_their_mean_size": 14.1}, "r²SCAN-D4 against ωB97M-V": {"on_each_member's_sign": {"agree": 3, "disagree": 0}, "on_each_pair's_order": {"agree": 3, "disagree": 0}, "mean_difference": 0.0933, "mean_absolute_difference_as_percent_of_the_mean_size": 5.0, "mean_absolute_difference_in_changes_between_members_as_percent_of_their_mean_size": 16.9}, "B2GP-PLYP-D3(BJ) against ωB97M-V": {"on_each_member's_sign": {"agree": 3, "disagree": 0}, "on_each_pair's_order": {"agree": 3, "disagree": 0}, "mean_difference": 0.1, "mean_absolute_difference_as_percent_of_the_mean_size": 2.7, "mean_absolute_difference_in_changes_between_members_as_percent_of_their_mean_size": 9.0}, "CCSD(T) against ωB97M-V": {"on_each_member's_sign": {"agree": 3, "disagree": 0}, "on_each_pair's_order": {"agree": 3, "disagree": 0}, "mean_difference": 0.0767, "mean_absolute_difference_as_percent_of_the_mean_size": 2.2, "mean_absolute_difference_in_changes_between_members_as_percent_of_their_mean_size": 8.3}}}, {"quantity": "the threshold at 0 K of dissociative ionisation, in eV", "methods_and_checks": ["A threshold is the least energy that an electron has to bring for the parts at rest, with no barrier or resonance calculated, and a negative one means that the step gives out energy. Single points in PySCF, in a triple-zeta basis with diffuse functions (quadruple zeta for CCSD(T)), on ωB97X-D3(BJ) structures, with a shared spin–orbit shift and, unless the value is vertical, zero-point energy. A member may never have been made. Each ion has the lowest form that any start reached. Other isomers weren't searched for, and may lie lower. The check that follows covers only the members that are marked as within it. On 16 measured thresholds of dissociative ionisation (of halomethanes, three hydrides and three carbonyls), ωB97M-V is off by a mean of 0.25 eV (2.1%), which passes the limit of 3% that was set beforehand, as do its trends."], "members": [{"member": "e⁻ + SiO → Si⁺ + O + 2 e⁻", "ωB97M-V": 16.15, "PBE0-D3(BJ)": 16.02, "r²SCAN-D4": 16.33, "B2GP-PLYP-D3(BJ)": 16.11, "CCSD(T)": 16.24}, {"member": "e⁻ + SiOCl → SiCl⁺ + O + 2 e⁻", "ωB97M-V": 12.67, "PBE0-D3(BJ)": 12.93, "r²SCAN-D4": 13.3, "B2GP-PLYP-D3(BJ)": 12.87, "CCSD(T)": 12.86}, {"member": "e⁻ + SiOCl2 → SiCl2⁺ + O + 2 e⁻", "ωB97M-V": 14.97, "PBE0-D3(BJ)": 14.79, "r²SCAN-D4": 14.95, "B2GP-PLYP-D3(BJ)": 14.97, "CCSD(T)": 15.09}], "agreement": {"margin": 0.05, "all methods": {"on_each_member's_sign": {"agree": 3, "disagree": 0}, "on_each_pair's_order": {"agree": 3, "disagree": 0}}, "PBE0-D3(BJ) against ωB97M-V": {"on_each_member's_sign": {"agree": 3, "disagree": 0}, "on_each_pair's_order": {"agree": 3, "disagree": 0}, "mean_difference": -0.0167, "mean_absolute_difference_as_percent_of_the_mean_size": 1.3, "mean_absolute_difference_in_changes_between_members_as_percent_of_their_mean_size": 12.6}, "r²SCAN-D4 against ωB97M-V": {"on_each_member's_sign": {"agree": 3, "disagree": 0}, "on_each_pair's_order": {"agree": 3, "disagree": 0}, "mean_difference": 0.263, "mean_absolute_difference_as_percent_of_the_mean_size": 1.9, "mean_absolute_difference_in_changes_between_members_as_percent_of_their_mean_size": 18.7}, "B2GP-PLYP-D3(BJ) against ωB97M-V": {"on_each_member's_sign": {"agree": 3, "disagree": 0}, "on_each_pair's_order": {"agree": 3, "disagree": 0}, "mean_difference": 0.0533, "mean_absolute_difference_as_percent_of_the_mean_size": 0.5, "mean_absolute_difference_in_changes_between_members_as_percent_of_their_mean_size": 6.9}, "CCSD(T) against ωB97M-V": {"on_each_member's_sign": {"agree": 3, "disagree": 0}, "on_each_pair's_order": {"agree": 3, "disagree": 0}, "mean_difference": 0.133, "mean_absolute_difference_as_percent_of_the_mean_size": 0.9, "mean_absolute_difference_in_changes_between_members_as_percent_of_their_mean_size": 2.9}}}, {"quantity": "the threshold at 0 K of dissociative attachment, with the electron on what remains, in eV", "methods_and_checks": ["A threshold is the least energy that an electron has to bring for the parts at rest, with no barrier or resonance calculated, and a negative one means that the step gives out energy. Single points in PySCF, in a triple-zeta basis with diffuse functions (quadruple zeta for CCSD(T)), on ωB97X-D3(BJ) structures, with a shared spin–orbit shift and, unless the value is vertical, zero-point energy. A member may never have been made. Each ion has the lowest form that any start reached. Other isomers weren't searched for, and may lie lower. Thresholds of attachment aren't checked against measurements."], "members": [{"member": "e⁻ + SiO → Si⁻ + O", "ωB97M-V": 6.97, "PBE0-D3(BJ)": 6.38, "r²SCAN-D4": 6.52, "B2GP-PLYP-D3(BJ)": 6.85, "CCSD(T)": 6.72}, {"member": "e⁻ + SiOCl → SiCl⁻ + O", "ωB97M-V": 4.43, "PBE0-D3(BJ)": 4.18, "r²SCAN-D4": 4.46, "B2GP-PLYP-D3(BJ)": 4.44, "CCSD(T)": 4.34}, {"member": "e⁻ + SiOCl2 → SiCl2⁻ + O", "ωB97M-V": 4.27, "PBE0-D3(BJ)": 4.03, "r²SCAN-D4": 4.28, "B2GP-PLYP-D3(BJ)": 4.3, "CCSD(T)": 4.3}], "agreement": {"margin": 0.05, "all methods": {"on_each_member's_sign": {"agree": 3, "disagree": 0}, "on_each_pair's_order": {"agree": 2, "disagree": 0, "too_close_to_tell": 1}}, "PBE0-D3(BJ) against ωB97M-V": {"on_each_member's_sign": {"agree": 3, "disagree": 0}, "on_each_pair's_order": {"agree": 3, "disagree": 0}, "mean_difference": -0.36, "mean_absolute_difference_as_percent_of_the_mean_size": 6.9, "mean_absolute_difference_in_changes_between_members_as_percent_of_their_mean_size": 13.0}, "r²SCAN-D4 against ωB97M-V": {"on_each_member's_sign": {"agree": 3, "disagree": 0}, "on_each_pair's_order": {"agree": 3, "disagree": 0}, "mean_difference": -0.137, "mean_absolute_difference_as_percent_of_the_mean_size": 3.1, "mean_absolute_difference_in_changes_between_members_as_percent_of_their_mean_size": 17.8}, "B2GP-PLYP-D3(BJ) against ωB97M-V": {"on_each_member's_sign": {"agree": 3, "disagree": 0}, "on_each_pair's_order": {"agree": 3, "disagree": 0}, "mean_difference": -0.0267, "mean_absolute_difference_as_percent_of_the_mean_size": 1.0, "mean_absolute_difference_in_changes_between_members_as_percent_of_their_mean_size": 5.6}, "CCSD(T) against ωB97M-V": {"on_each_member's_sign": {"agree": 3, "disagree": 0}, "on_each_pair's_order": {"agree": 2, "disagree": 0, "too_close_to_tell": 1}, "mean_difference": -0.103, "mean_absolute_difference_as_percent_of_the_mean_size": 2.4, "mean_absolute_difference_in_changes_between_members_as_percent_of_their_mean_size": 10.4}}}]}